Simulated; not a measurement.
{"formula": "HfMoSn4", "space_group": "I4/mcm", "property": "Bader charges", "method": {"name": "r²SCAN, with Bader's analysis of the density", "program": "our DFT code", "known_error": "In our tests on over 100 crystals, our DFT code's and VASP's mean charges of an element differed by 0.01 e in the median, and by about 0.3 e at most, in perchlorates, where our DFT code's match a calculation with all the electrons."}, "notes": ["A Bader charge is not an oxidation state: in a salt it's usually smaller, and in an alloy it also counts how the atoms share the space.", "Our own script averages the atoms' charges, and gives any maximum of the density on a bond between two like atoms of a non-metal or metalloid to those atoms.", "Electrons between the atoms, as in an electride, count as an atom's unless the density has a maximum there.", "The values leave out spin–orbit coupling.", "The remaining notes are on the crystal's structure and ground state.", "r²SCAN puts grey tin, the reference for Sn, about 0.1 eV per atom too far below white tin, the metal (against the real difference in Mehl et al., arXiv:2010.07168). So a metal's formation energy can be about 0.1 eV too high for each Sn atom, as our fit to measured intermetallics also finds, with a wide scatter. That changes its energy above the hull only where elemental Sn is a competing phase."], "structure": {"cell": {"a": 6.901, "c": 11.418}, "sites": [["Hf", "4c", 0, 0, 0], ["Mo", "4a", 0, 0, 0.25], ["Sn", "16l", 0.1525, 0.6525, 0.1381]], "relaxed_in": "r²SCAN", "starting_structure": "a calculated one from the Alexandria database"}, "values": {"mean_charges_e": {"Hf": 1.33, "Mo": -0.13, "Sn": -0.3}, "mean_basin_volumes_Å3": {"Hf": 16.4, "Mo": 18.6, "Sn": 25.2}}, "ground_state": {"method": "r²SCAN", "program": "our DFT code", "energy_above_hull_meV_per_atom": 27, "magnetic_order": "none"}, "run_times": {"this_property": ["Our DFT code, r²SCAN single point with Bader charges (12 atoms, 7×7×7 k-mesh): 64 s on 4 vCPUs (Intel Xeon)."]}}